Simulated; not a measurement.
{"formula": "Ba2SrLaO4", "space_group": "P2/m", "property": "relaxed structure and formation energy", "method": {"name": "r²SCAN", "program": "dft", "known_error": "On oxides and halides in our tests, it missed measured formation enthalpies by 0.07 eV per atom and volumes by 1% on average. Its competing phases and elements may have used any of our builds. Put on one zero, their energies agreed within 0.13 meV per atom in nine of ten, but about one magnetic run in fifty ended in another state."}, "notes": ["A learned potential took the relaxation's first steps, and DFT finished it. No distortion of lower symmetry was looked for, except any that an order of spins or orbitals brings, so the crystal may be unstable against one.", "The hull is built from a list of measured and predicted phases of these elements, in the same method. Most of those were relaxed by a learned potential and then loosely by DFT, which in a few left the potential's cell as it was.", "The states at the Fermi level are averaged over about 0.1 eV.", "A label such as Ba1 counts that element's sites, in the structure's order.", "Our list of phases has no other structure of this formula, so none was compared."], "values": {"formation_energy_eV_per_atom": -2.898, "energy_above_hull_meV_per_atom": 41, "cohesive_energy_eV_per_atom": 5.54, "band_gap_eV": 0.0, "states_at_fermi_level_per_eV_per_atom": 0.23, "unenhanced_sommerfeld_coefficient_mJ_per_K2_per_mol_of_atoms": 0.55, "density_g_per_cm3": 6.19, "volume_Å3_per_atom": 18.94, "magnetic_order": "none", "dimensions_of_bonding": 3, "is_polar": false, "nearest_neighbours_Å": {"La–O": 2.49, "Sr–O": 2.58, "Ba–O": 2.76}, "neighbours": {"Ba1": "6 O (4 at 2.83 and 2 at 2.84 Å) [BaO₆ octahedron, angles 83 to 97°]", "Ba2": "6 O at 2.76 Å [BaO₆ octahedron, angles 82 to 98°]", "Sr": "6 O (2 at 2.58 and 4 at 2.59 Å) [SrO₆ octahedron, angles 84 to 96°]", "La": "6 O (2 at 2.49 and 4 at 2.52 Å) [LaO₆ octahedron, angles 84 to 96°]", "O1": "1 La at 2.49 Å, 2 Sr at 2.59 Å and 3 Ba (2 at 2.76 and 1 at 2.84 Å)", "O2": "2 La at 2.52 Å, 1 Sr at 2.58 Å and 3 Ba (1 at 2.76 and 2 at 2.83 Å)"}, "shortest_distances_of_other_pairs_Å": {"Ba–Ba": 3.73, "Sr–La": 3.73, "Sr–Sr": 3.75, "La–La": 3.75, "Ba–Sr": 3.8, "Ba–La": 3.8}, "lowest_mixture_of_other_formulas": [{"formula": "BaLa2O4", "space_group": "Pnma", "share_of_atoms": 0.438, "formation_energy_eV_per_atom": -3.432, "structure_is_from": "the Materials Project"}, {"formula": "SrO", "space_group": "Fm-3m", "share_of_atoms": 0.25, "formation_energy_eV_per_atom": -2.976, "structure_is_from": "the Materials Project"}, {"formula": "Ba2O", "space_group": "Ibam", "share_of_atoms": 0.188, "formation_energy_eV_per_atom": -1.86, "structure_is_from": "our own calculations"}, {"formula": "BaO", "space_group": "Fm-3m", "share_of_atoms": 0.125, "formation_energy_eV_per_atom": -2.759, "structure_is_from": "the Materials Project"}], "energy_above_that_mixture_meV_per_atom": 41}, "structure": {"cell": {"a": 6.453, "b": 3.745, "c": 6.625, "beta": 108.87}, "sites": [["Ba", "1a", 0, 0, 0], ["Ba", "1e", 0.5, 0.5, 0], ["Sr", "1f", 0, 0.5, 0.5], ["La", "1g", 0.5, 0, 0.5], ["O", "2m", 0.2507, 0, 0.7188], ["O", "2n", 0.2703, 0.5, 0.2861]], "relaxed_in": "r²SCAN", "before_relaxation": {"source": "a calculated one from the Alexandria database", "space_group": "P2/m", "cell": {"a": 6.521, "b": 3.782, "c": 6.675, "beta": 108.96}, "sites": [["Ba", "1a", 0, 0, 0], ["Ba", "1e", 0.5, 0.5, 0], ["Sr", "1f", 0, 0.5, 0.5], ["La", "1g", 0.5, 0, 0.5], ["O", "2m", 0.252, 0, 0.7169], ["O", "2n", 0.2725, 0.5, 0.2886]]}}, "notes_on_the_results": {"notes": ["Through its 6 O, Ba1 shares edges with 6 Ba, 4 Sr and 2 La, and corners with 6 La. Through its 6 O, Ba2 shares edges with 6 Ba, 2 Sr and 4 La, and corners with 6 Sr. Through its 6 O, Sr shares edges with 6 Ba, 2 Sr and 4 La, and corners with 6 Ba. Through its 6 O, La shares edges with 6 Ba, 4 Sr and 2 La, and corners with 6 Ba.", "The formation energy is relative to bcc Ba, fcc Sr (ferromagnetic in r²SCAN, unlike the real metal; the moments lower that metal by about 8 meV per Sr atom), double hcp La and O₂ molecules.", "No lower state came from starting with parallel spins."]}, "run_times": {"relaxation_and_ground_state": ["The learned potential PET-MAD, first guess at the structure, which DFT may not use (8 atoms): 10 s on 4 vCPUs (Intel Xeon).", "r²SCAN single point, 4 runs (8 atoms): from 6 s (120 k-points, light settings) to 16 s (54 k-points, spin-polarised) on 4 vCPUs (AMD EPYC), summing to 43 s.", "r²SCAN single point (8 atoms, 616 k-points): 10 s on 16 vCPUs (AMD EPYC).", "r²SCAN relaxation (8 atoms, 250 k-points, 5 steps): 9 s on 16 vCPUs (AMD EPYC).", "r²SCAN single point with band energies (8 atoms, 300 k-points, bands at 414 k-points): 9 s on 16 vCPUs (AMD EPYC).", "Together these used 11 vCPU-minutes."]}}